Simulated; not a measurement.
{"what": "Modifying a surface, as before an etch: added O, on 4H-SiC(0001), with one H on each top Si atom", "coverage": "1 O atom in the cell, which is 1.0 per nm², or 1/12 for each (1×1) cell of the unreconstructed face", "series": "The coverage changes, through 1, 2, 6, 12 and 24 in the cell.", "method": "Plane-wave PAW DFT in our DFT code, with a smooth cutoff centred on 570 eV, a Γ-centred 3×3 mesh, a dipole correction, and Gaussian smearing of 0.02 eV, extrapolated to zero. Slabs and gases were relaxed in r²SCAN+rVV10. RPBE, rev-vdW-DF2 and HSE06 are single points on the r²SCAN+rVV10 structures and lattice, and of those only rev-vdW-DF2 has dispersion. The cell keeps the untreated lattice, so a modified layer can be strained. Energies have no zero-point, thermal or spin–orbit terms, and none is a barrier. Each slab's energy had a search for lower electronic states, spin-polarised ones included (a lighter one in HSE06). Each gas is the lowest of a few shapes, in each functional's own lowest spin, which needn't be the measured ground state.", "starting_surface": "C₄₈H₂₄Si₄₈, over 98.3 Å². The slab was cut from the bulk crystal, with 4 bilayers and an H-capped back. The lowest bilayer and its H are held. It ends on a hexagonally stacked bilayer, which is one of this polytype's two sorts of terrace.", "search": "Basin hopping with short anneals, on the learned potentials PET-MAD-XS and PET-MAD-S (1.6), which have no spin, tried 4,631 structures, with the added atoms on the surface, in its bonds and beneath it. The surface's own atoms could move, but none was added or lost. A structure didn't count if a molecule had come off, if two like added atoms had bonded, if one lay among the held atoms, or if it stood over 6 Å above the starting top. DFT calculated 1 of them and relaxed 1, with PET-MAD-S choosing the optimiser's steps. The lowest in this cell needn't be the real surface's form, nor one that it can reach.", "known_errors": "This kind's check against measurements passed for structures, and missed for energies and levels. In r²SCAN+rVV10, 25 bond lengths of adatoms on metals, Si and Ge were off by a mean 1.3% (0.03 Å), and the commonest site was right in all 30 layers, though for I on Ni(100) the lowest structure was a rebuilt one, and not the measured overlayer. It overbound H, O, Cl and I on metals by a mean 12% of the bond to the free atom (0.41 eV in 14 cases, against a mark of 8%), and by 28% in the four with a halogen. On those 14, rev-vdW-DF2 erred by 12% and RPBE by 5%. They take the lowest calculated coverage, which can be below the measured one. In r²SCAN+rVV10, eight changes of a work function, ionisation energy or electron affinity were off by a mean 38% (0.51 eV, against a mark of 25%), and 11 of 12 measured signs were right. The largest error was 87% (2.6 eV), for O on diamond, where the search found a rebuilt layer that the real surface needn't have. No binding energy was checked on a semiconductor. Against nine measured enthalpies of reactions among main-group gases, the bare electronic energies were off by a mean 2% (0.16 eV) in r²SCAN+rVV10, 8% in RPBE, 5% in rev-vdW-DF2 and 2% in HSE06. Against four of tungsten's fluorides, which also lack spin–orbit coupling, r²SCAN+rVV10 overbound by a mean 7% (0.9 eV). Removal energies haven't been checked against measurements, and aren't etch rates. They can jump by several eV between coverages, with how well the hole heals. Of about 1,600 whose remaining atoms another calculation also reached, a fifth were over 10% lower with the rest in its lowest known form. RPBE's removal energies can be far below the others'. In one test each on Si, TiN and HfO₂, relaxing the slabs in RPBE at its own volume raised them by 1, 5 and 19% (up to 0.65 eV), which closed under a fifth of that difference. A second search, twice as hard and from another seed, ended over 0.05 eV a cell above or below the first in 3 of 78 plain overlayers, and in 33 of 76 rebuilt layers. Those 33 differed by a median 3% of the mean reaction energy (0.04 eV), and four by over 10%. On the same structures and one k-point, VASP differed from our DFT code by a mean 0.7% in both 173 reaction energies (0.01 eV) and 100 removal energies (0.03 eV).", "lowest_structure_in_r²SCAN+rVV10": "The added atoms lie on the surface, and break none of its back bonds.", "reaction_energies_eV (negative is downhill)": [{"reaction": "1/2 O₂(g) → O(surface)", "mean_from_the_starting_surface": {"r²SCAN+rVV10": -3.46, "RPBE": -2.97, "rev-vdW-DF2": -3.3, "HSE06": -3.33}, "methods_on_its_sign": "they agree"}, {"reaction": "O(g) → O(surface)", "mean_from_the_starting_surface": {"r²SCAN+rVV10": -6.29, "RPBE": -5.86, "rev-vdW-DF2": -6.39, "HSE06": -6.04}, "methods_on_its_sign": "they agree"}, {"reaction": "H₂O(g) → O(surface) + H₂(g)", "mean_from_the_starting_surface": {"r²SCAN+rVV10": -0.97, "RPBE": -0.61, "rev-vdW-DF2": -0.88, "HSE06": -0.71}, "methods_on_its_sign": "they agree"}], "taking_off_an_atom": {"about": "The energy to take one atom of the surface into the gas, alone or with ligands from within 5 Å. PET-MAD-S ranked up to 12 unlike atoms that have enough within that reach, mostly with only their own and the nearest others, and DFT relaxed what the easiest of those left behind. That had no further search, so each value is an upper bound on its reaction's energy in this cell. A lone atom was taken from a modified site. Bonds and moves are net changes, since a like atom can drop into the hole. Only these products were tried.", "from_this_surface": [{"leaves_as": "Si(g)", "its_unpaired_electrons_in_r²SCAN+rVV10": 2, "energy_eV": {"r²SCAN+rVV10": 11.63, "RPBE": 10.74, "rev-vdW-DF2": 11.27, "HSE06": 11.58}, "methods_on_the_sign": "they agree", "bonds_cut": {"C–Si": 3, "Si–O": 1}, "net_bonds_gained_by_the_rest": {"C–O": 1}, "atoms_tried": 1, "largest_move_of_the_rest_Å": 1.6, "with_the_rest_in_its_lowest_known_form": {"about": "Another calculation reached a lower structure of the remaining atoms, by taking SiO off the surface with added O (2 in the cell). Getting there from this one may take several hops, which weren't calculated.", "energy_eV": {"r²SCAN+rVV10": 8.75, "RPBE": 7.95, "rev-vdW-DF2": 8.6, "HSE06": 8.7}}}, {"leaves_as": "SiO(g)", "its_unpaired_electrons_in_r²SCAN+rVV10": 0, "energy_eV": {"r²SCAN+rVV10": 6.9, "RPBE": 5.71, "rev-vdW-DF2": 6.46, "HSE06": 6.81}, "methods_on_the_sign": "they agree", "bonds_cut": {"C–Si": 3, "O–H": 1}, "net_bonds_gained_by_the_rest": {"C–H": 1}, "its_ligands": "It had 1 of its 1 ligand already.", "atoms_tried": 2, "largest_move_of_the_rest_Å": 2.52, "with_the_rest_in_its_lowest_known_form": {"about": "Another calculation reached a lower structure of the remaining atoms, by taking SiH₄ off the surface with added H (4 in the cell). Getting there from this one may take several hops, which weren't calculated.", "energy_eV": {"r²SCAN+rVV10": 6.05, "RPBE": 4.8, "rev-vdW-DF2": 5.47, "HSE06": 5.71}}}], "from_the_starting_surface": [{"leaves_as": "SiH(g)", "its_unpaired_electrons_in_r²SCAN+rVV10": 1, "energy_eV": {"r²SCAN+rVV10": 8.94, "RPBE": 7.86, "rev-vdW-DF2": 8.6, "HSE06": 8.72}, "methods_on_the_sign": "they agree", "bonds_cut": {"C–Si": 3, "Si–H": 2}, "net_bonds_gained_by_the_rest": {"C–H": 1}, "its_ligands": "It had 1 of its 1 ligand, but by the net change it left 1 of those behind, and took 1 from other atoms.", "atoms_tried": 1, "largest_move_of_the_rest_Å": 1.93}]}, "the_modified_layer": {"about": "All in r²SCAN+rVV10, as means over each group. For the surface's own atoms, two numbers are the values before and after the modification. Bonds are judged by distance. A back bond joins two of the starting surface's atoms, other than H and terminal groups, and counts as broken once it's 25% longer or another atom has gone into it. ICOHP (more negative for a stronger covalent bond, and not a bond energy) and the bond order ICOBI come from our DFT code's own, still provisional projection, and compare only between bonds of the same elements. Bader's charges are left out where their basins are in doubt. Löwdin's depend on the projection, and show only trends.", "added_atoms": [{"atoms": "1 O, bonded to 1 H and 1 Si", "height_over_those_Å": 0.56, "Bader_charge_e": -1.44, "Löwdin_charge_e": -0.75, "O–Si": {"length_Å": 1.645, "ICOHP_eV": -8.87, "ICOBI": 0.79}, "O–H": {"length_Å": 0.96, "ICOHP_eV": -9.24, "ICOBI": 0.8}}], "lowest_and_highest_added_atom_over_the_starting_top_Å": [0.15, 0.15], "mean_distance_to_the_nearest_like_added_atom_Å": {"O": 10.65}, "the_surface's_atoms": [{"atoms": "1 Si, bonded to 1 O of the added atoms", "rise_Å": 0.0, "Bader_charge_e": [2.87, 3.03], "change_of_Löwdin_charge_e": 0.36, "back_bonds_an_atom": {"before": 3.0, "kept": 3.0}, "kept_back_bonds": {"to": "C", "length_Å": [1.879, 1.874], "ICOHP_eV": [-7.02, -7.23], "ICOBI": [0.842, 0.801]}}], "broken_back_bonds_in_the_cell": 0}, "levels_eV": {"about": "The edges are the highest filled and lowest empty levels on the mesh, from the vacuum over the top face. The whole slab's are often states of its untreated back, so the upper half's take only levels with a third or more of their weight above about the starting slab's middle, and can jump by 1 eV or more as a level crosses that share. They are a thin slab's, which may be surface states, and aren't the bulk's ionisation energy or electron affinity.", "edges": {"r²SCAN+rVV10": {"before": {"whole_slab": [-6.13, -3.29], "upper_half": [-6.39, -3.29]}, "after": {"whole_slab": [-6.03, -3.2], "upper_half": [-6.28, -3.2]}}, "HSE06": {"before": {"whole_slab": [-6.5, -3.08], "upper_half": [-6.76, -3.08]}, "after": {"whole_slab": [-6.41, -3.0], "upper_half": [-6.67, -3.0]}}}, "rise_of_the_vacuum_level_over_the_held_atoms'_potential": {"r²SCAN+rVV10": -0.1, "RPBE": -0.1, "rev-vdW-DF2": -0.1, "HSE06": -0.09}}, "other_structures": {"others_that_r²SCAN+rVV10_relaxed_to_within_0.01_to_0.2_eV_a_cell": 0}, "structure": {"about": "Relaxed in r²SCAN+rVV10, in Cartesian Å, and without its 75 deepest atoms.", "cell": [[10.652, 0.0, 0.0], [-5.326, 9.225, 0.0], [0.0, 0.0, 30.0]], "added": ["O 2.60 1.64 12.91"], "others": ["H 2.99 0.94 13.44", "H 2.66 4.64 12.77", "H -0.03 3.09 12.77", "H 5.31 9.21 12.76", "H 5.35 3.08 12.76", "H 5.33 6.15 12.76", "H 7.98 1.54 12.76", "H -2.66 4.61 12.76", "H 2.66 7.69 12.76", "H 0.00 6.15 12.76", "H -0.01 9.22 12.76", "H -2.65 7.69 12.76", "Si 0.00 3.08 11.28", "Si 2.66 4.61 11.28", "Si 5.33 3.07 11.27", "Si 5.33 9.22 11.27", "Si 5.32 6.15 11.27", "Si 7.99 1.54 11.27", "Si 2.66 7.69 11.27", "Si -2.66 4.61 11.27", "Si 2.66 1.54 11.27", "Si 0.00 6.15 11.27", "Si 0.00 9.22 11.26", "Si -2.66 7.69 11.26", "C 1.78 3.07 10.66", "C -0.89 1.54 10.66", "C 4.44 4.61 10.66", "C 4.43 1.54 10.66", "C 1.78 0.00 10.66", "C 7.10 6.15 10.66", "C 7.10 0.00 10.66", "C 4.44 7.69 10.65", "C 7.10 3.07 10.65", "C -0.89 4.61 10.65", "C 1.77 6.15 10.65", "C -0.89 7.69 10.65", "Si 1.77 3.08 8.77", "Si 4.44 4.61 8.76", "Si -0.89 1.54 8.76", "Si 4.44 1.54 8.76", "Si -3.55 9.22 8.76", "Si 7.10 3.07 8.76", "Si 4.44 7.69 8.76", "Si -0.89 4.61 8.76", "Si 1.78 6.15 8.76"]}, "run_times": ["r²SCAN+rVV10 relaxation of the starting surface in our DFT code, with other functionals' single points (120 atoms): 1,669 s on 16 vCPUs (Intel Xeon).", "r²SCAN+rVV10 relaxations of a gas in our DFT code, with other functionals' single points, 7 runs (1 to 3 atoms): 29 to 800 s each on 8 vCPUs (AMD EPYC).", "r²SCAN+rVV10 relaxations with the treatment undone, in our DFT code (120 atoms): 89 s on 16 vCPUs (AMD EPYC).", "r²SCAN+rVV10 relaxations of the surfaces that products leave behind, in our DFT code, with other functionals' single points, 3 runs (118 to 120 atoms): 731 to 4,597 s each on 16 vCPUs (AMD EPYC, Intel Xeon).", "HSE06 single points in our DFT code, from r²SCAN+rVV10's states (120 atoms): 1,717 s on 32 vCPUs (Intel Xeon).", "HSE06 single points in our DFT code, from r²SCAN+rVV10's states, 2 runs (118 to 121 atoms): 40 to 76 s each on one H100.", "basin hopping on the learned potentials PET-MAD-XS and PET-MAD-S (1.6), 2 runs (121 atoms): 1,252 to 1,731 s each on 16 vCPUs (AMD EPYC, Intel Xeon).", "r²SCAN+rVV10 relaxations of a coverage's candidates in our DFT code, with other functionals' single points (121 atoms): 465 s on 16 vCPUs (AMD EPYC)."]}